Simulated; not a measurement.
{"formula": "Na2CeP2", "space_group": "P-3m1", "property": "band gap", "method": {"name": "HSE06, without phonons or spin–orbit coupling, but for the values that name the coupling", "program": "dft", "known_error": "In our three tests on gaps that end in an empty f level, HSE06 without spin–orbit coupling lay 0 to 1.1 eV above the measured optical gap."}, "notes": ["The remaining notes are on the crystal's structure and ground state.", "r²SCAN leaves the 4f electron of trivalent Ce at the Fermi level, which can make an insulator a metal. A partly filled 4f shell has several states in r²SCAN, and a calculation can end in one that is up to 0.1 eV per atom above the lowest."], "caution": "The crystal's structure or ground state is in some doubt; see the notes after the results.", "values": {"band_gap_eV": 1.4, "gap_type": "indirect", "valence_top_at": "Γ", "conduction_bottom_at": "H", "least_direct_gap_eV": 1.77, "least_direct_gap_at": "L", "band_gap_with_spin_orbit_eV": 1.33}, "structure": {"cell": {"a": 4.362, "c": 7.23}, "sites": [["Na", "2d", "1/3", "2/3", 0.3744], ["Ce", "1a", 0, 0, 0], ["P", "2d", "1/3", "2/3", 0.8016]], "relaxed_in": "r²SCAN", "starting_structure": "a calculated one from the Alexandria database"}, "ground_state": {"method": "r²SCAN", "program": "dft", "energy_above_hull_meV_per_atom": 43, "band_gap_eV": 0.89, "magnetic_order": "none"}, "notes_on_the_results": {"notes": ["The gap with spin–orbit coupling is HSE06's, less the 0.07 eV that the coupling takes from the gap in r²SCAN on this structure.", "The remaining notes are on the crystal's structure and ground state.", "Its Ce comes out tetravalent, with no moment, which is doubtful in a compound without N, O, F or Cl: in our tests Ce was trivalent in all 30 such compounds that had a gap and a measured structure, though most of their formulas ask for that. So the real crystal, if it exists, may have moments on Ce, and then a narrower gap or none, whatever the method's usual error."]}, "run_times": {"this_property": ["HSE06 single point with band energies (5 atoms, 144 k-points, bands at 2 k-points): 48 s on 16 vCPUs (Intel Xeon).", "r²SCAN+SOC single point with band energies (5 atoms, 144 k-points, with a search for the band edges over many further k-points): 3 s on 16 vCPUs (AMD EPYC).", "Together these used 14 vCPU-minutes.", "Of these, the runs added for a study of the band edges with spin–orbit coupling (methods run: r²SCAN+SOC) used 48 vCPU-seconds.", "A calculation may also rest on runs that weren't added for it."]}}